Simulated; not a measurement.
{"what": "The passage of one K atom through monolayer 1T-TiS₂ with no defect.", "series": ["Metals through monolayer 1T-TiS₂ with no defect (the metal changes)", "K through openings in monolayer 1T-TiS₂ (the opening changes)", "K through sheets with no defect (the sheet changes)"], "method": "Plane-wave PAW DFT in our DFT code, with a smooth cutoff about 360 eV, Gaussian smearing of 0.05 eV, a dipole correction and a search for lower electronic states at each minimum and top. Structures, and every value that names no other method, are from r²SCAN+rVV10 on a shifted 2×2 k-mesh, at its own lattice constant. The values of HSE06+rVV10, rev-vdW-DF2, RPBE are single points at those structures, and not their own minima or saddles. HSE06's rVV10 has our DFT code's own fitted damping. RPBE has no dispersion. Each value under energies includes the change that r²SCAN+rVV10 gave on a shifted 4×4 k-mesh. The periodic cell is neutral, with one guest, and the sheet free-standing, with no substrate, metal film or field. Energies are static, with no zero-point or thermal terms, and with collinear spin and no spin–orbit coupling.", "search": "The learned potential PET-MAD-S 1.6 proposed the structures: it dropped the atom on up to ten spots of each face (or of one, where they're alike) and put it at 16 random places in the sheet, all within 2.3 Å of the cell's middle, and relaxed 8 ways through, of which 1 had its minima relaxed in DFT. The minima and tops given here were then relaxed in r²SCAN+rVV10, with every atom free and the cell fixed, the tops by a climbing elastic band. The atom was also dropped on any of the usual sites that those lacked in r²SCAN+rVV10 itself. The path is the lowest over all those hops, which may be joined through copies by symmetry. Hops that looked far lower than the highest weren't climbed. No path was tried on which the atom stays behind in place of one of the sheet's, so a lower route may exist. The landings and the path were chosen on the coarser k-mesh. In choosing the deepest minimum, one more within 0.15 eV of the lowest was also compared on the finer one.", "lab_check": "The barriers are unchecked, as we found no measured one for a metal's passage through a known opening. Against related measurements, mostly on supported sheets or bulk crystals, r²SCAN+rVV10 missed two of our marks. Taking a top under the free atom's energy plus 0.3 eV as passable, it gave 4 of 5 reported outcomes (3 of them inferred with DFT's help), but not the only one that was blocked, Au at bilayer silica. For K on graphene it gave a binding 46% (0.46 eV) stronger, and a height just over 7% lower, than those on graphite, against marks of 25% and 7%. It met our marks on 6 bond lengths in graphene's holes (1.2% off on average; 4 are EXAFS fits of N-doped carbon powders) and on adatoms' sites and magnetism (5 of 6 right, but not Co's site).", "known_errors": "The search can miss a lower path or minimum. A second one, with other random starts and twice the effort, moved 5 of 58 random cases' barriers by over 0.1 eV: one down by 0.4 eV (53%), and four up by 8 to 14%. Another learned potential led DFT to a barrier over 0.1 eV lower in 2 of 27 (by 4 to 5%), and to such a deeper minimum in 1 of 28 (by 7% of its binding). Cells about twice as large moved 10 barriers by 0.05 eV on average (1.5% of their mean, but 45% of the smallest), and their binding energies by up to 7%, though the cases that depend most on the k-mesh weren't among them. In 4 cases VASP, on the same structures, differed by up to 0.02 eV in the barrier (at most 8%) and up to 0.13 eV in the binding energy (29% of that one).", "definitions": "A minimum counts if the guest has pulled none of the sheet's atoms from its place, or else only where no other was found. A landing is the lowest such one that an atom dropped from that side relaxed into, which can lie within the sheet, or at which the proposed paths stopped at over 1.9 Å from the middle on that side, if the way from there has the same top. A barrier is the path's top over that landing, so it leaves out the energy to get away again afterwards. The binding energy is the free atom's and the empty sheet's, less that of the deepest minimum that counts, which needn't lie on the path. A height is over the sheet's middle plane, as that lies about the atom. The solid metal is bcc K.", "empty_sheet": {"cell": "Ti16S32", "unstrained_lattice_constant_A": 3.411, "faces_are_alike": true, "widest_straight_channel_radius_to_the_nuclei_A": 1.14, "cell_moment_muB": {"r²SCAN+rVV10": 0.0, "HSE06+rVV10": 0.0, "rev-vdW-DF2": 0.0, "RPBE": 0.0}, "work_function_of_the_upper_face_eV": 5.98}, "free_atom_moment_muB": {"r²SCAN+rVV10": 1.0, "HSE06+rVV10": 1.0, "rev-vdW-DF2": 1.0, "RPBE": 1.0}, "energies": {"barrier_from_above_eV": {"r²SCAN+rVV10": 6.2, "HSE06+rVV10": 6.19, "rev-vdW-DF2": 5.81, "RPBE": 5.52}, "binding_energy_eV": {"r²SCAN+rVV10": 3.45, "HSE06+rVV10": 3.17, "rev-vdW-DF2": 3.21, "RPBE": 2.89}, "top_over_the_free_atom_eV": {"r²SCAN+rVV10": 2.76, "HSE06+rVV10": 3.01, "rev-vdW-DF2": 2.61, "RPBE": 2.64}, "deepest_minimum_over_the_solid_metal_eV": {"r²SCAN+rVV10": -2.53}, "top_over_the_solid_metal_eV": {"r²SCAN+rVV10": 3.68}}, "agreement": {"barrier_from_above": "The 4 functionals span 0.68 eV (11% of r²SCAN+rVV10's value), and agree on the sign.", "binding_energy": "The 4 functionals span 0.56 eV (16% of r²SCAN+rVV10's value), and agree on the sign.", "top_over_the_free_atom": "The 4 functionals span 0.40 eV (14% of r²SCAN+rVV10's value), and agree on the sign."}, "rates": {"about": "log₁₀ of the passages a second of an atom at the upper landing, by Arrhenius's law with an assumed, and not calculated, attempt frequency of 10¹³ per second. It leaves out getting away on the far side, and the atom's leaving by easier ways.", "at_100_C": {"r²SCAN+rVV10": -70.7, "HSE06+rVV10": -70.6, "rev-vdW-DF2": -65.5, "RPBE": -61.6, "spread_in_decades": 9.2}, "at_400_C": {"r²SCAN+rVV10": -33.4, "HSE06+rVV10": -33.3, "rev-vdW-DF2": -30.5, "RPBE": -28.3, "spread_in_decades": 5.1}}, "landing_from_above": {"height_A": 3.75, "nearest_neighbours_A": {"S": [3.06, 3.06, 3.06]}, "guest_hirshfeld_moment_muB": 0.0, "guest_bader_charge_e": 0.9, "largest_move_of_a_sheet_atom_A": 0.06, "cell_moment_muB": {"r²SCAN+rVV10": 0.0, "HSE06+rVV10": 0.0, "rev-vdW-DF2": 0.0, "RPBE": 0.0}, "work_function_of_the_upper_face_eV": 4.29}, "top_of_the_path": {"height_A": -0.01, "nearest_neighbours_A": {"Ti": [2.72, 2.73, 3.35, 3.36], "S": [2.74, 2.74, 2.97, 2.98]}, "guest_hirshfeld_moment_muB": 0.01, "guest_bader_charge_e": 0.73, "sheet_bonds_opened": ["S–Ti from 2.45 to 5.21 Å", "S–Ti from 2.45 to 5.21 Å", "S–Ti from 2.39 to 4.09 Å", "S–Ti from 2.39 to 4.07 Å"], "largest_move_of_a_sheet_atom_A": 1.57, "cell_moment_muB": {"r²SCAN+rVV10": 1.0, "HSE06+rVV10": 1.0, "rev-vdW-DF2": 0.9, "RPBE": 0.96}, "work_function_of_the_upper_face_eV": 5.68, "energy_of_bending_the_sheet_alone_eV": 4.55}, "path": {"about": "From above to below, in r²SCAN+rVV10, without the finer mesh. Energies count from the landing from above, and the images' include the smearing's entropy.", "steps": [{"minimum_eV": 0.0, "height_A": 3.75, "nearest_neighbours_A": {"S": [3.06, 3.06, 3.06]}}, {"hop": "climbed", "top_eV": 6.23, "images_height_A": [3.75, 3.81, 3.97, 2.83, -0.01, -2.59, -3.95, -3.83, -3.75], "images_eV": [0.0, 0.12, 2.46, 4.79, 6.28, 5.0, 2.54, 0.2, 0.0], "images_cell_moment_muB": [0, 0, 0, 0, 0, 0, 0, 0, 0]}, {"minimum_eV": 0.0, "height_A": -3.75, "nearest_neighbours_A": {"S": [3.06, 3.06, 3.06]}}]}, "structures": {"about": "Cartesian positions in Å, from r²SCAN+rVV10, of the guest and of 24 of the sheet's atoms about its way.", "cell": [[13.645, 0.0, 0.0], [-6.822, 11.817, 0.0], [0.0, 0.0, 17.0]], "empty": ["Ti -0.84 1.50 0.00", "S 0.86 0.50 1.41", "S -0.86 -0.50 -1.41", "S -0.86 3.44 1.41", "S -2.55 2.47 -1.41", "Ti 0.84 -1.50 0.00", "S 2.55 -2.47 1.41", "S 0.86 -3.44 -1.41", "Ti 2.54 1.45 0.00", "S 4.26 0.49 1.41", "S 2.56 -0.49 -1.41", "Ti 0.87 4.46 0.00", "S 2.56 3.45 1.41", "S 0.85 2.45 -1.41", "Ti 4.28 -1.45 0.00", "S 4.27 2.47 -1.41", "S -4.27 -2.47 1.41", "Ti -4.28 1.45 0.00", "S -2.56 0.49 1.41", "S -4.26 -0.49 -1.41", "Ti -0.87 -4.46 0.00", "Ti -2.54 -1.45 0.00", "S -0.85 -2.45 1.41", "S -2.56 -3.45 -1.41"], "landing_from_above": ["K -0.86 -0.49 3.73", "Ti -0.85 1.50 -0.05", "S 0.86 0.50 1.39", "S -0.85 -0.50 -1.42", "S -0.86 3.44 1.41", "S -2.56 2.47 -1.41", "Ti 0.87 -1.49 -0.05", "S 2.55 -2.45 1.41", "S 0.86 -3.46 -1.41", "Ti 2.58 1.49 -0.02", "S 4.26 0.49 1.42", "S 2.57 -0.49 -1.41", "Ti 0.86 4.45 0.01", "S 2.55 3.45 1.42", "S 0.87 2.46 -1.41", "Ti 4.27 -1.47 0.00", "S 4.28 2.46 -1.40", "S -4.26 -2.46 1.41", "Ti -4.29 1.49 -0.02", "S -2.57 0.50 1.39", "S -4.27 -0.49 -1.41", "Ti -0.86 -4.47 -0.01", "Ti -2.58 -1.48 -0.05", "S -0.86 -2.47 1.40", "S -2.55 -3.46 -1.41"], "top_of_the_path": ["K 0.01 0.00 -0.01", "Ti -0.83 2.18 1.40", "S 0.92 1.17 2.57", "S -0.92 -1.17 -2.58", "S -0.96 4.22 2.23", "S -2.19 2.41 -0.68", "Ti 0.83 -2.19 -1.41", "S 2.19 -2.41 0.67", "S 0.96 -4.22 -2.23", "Ti 2.51 1.94 1.10", "S 4.17 0.25 1.40", "S 2.54 -0.69 -2.04", "Ti 0.86 4.81 0.47", "S 2.75 3.98 2.01", "S 0.83 2.58 -0.40", "Ti 4.04 -1.46 -0.48", "S 3.96 2.38 -0.96", "S -3.96 -2.38 0.96", "Ti -4.04 1.46 0.47", "S -2.54 0.68 2.02", "S -4.17 -0.25 -1.40", "Ti -0.87 -4.81 -0.46", "Ti -2.51 -1.94 -1.09", "S -0.83 -2.58 0.40", "S -2.75 -3.98 -2.01"]}, "run_times": ["relaxation with r²SCAN+rVV10 in our DFT code (3 atoms): 6 s on 8 vCPUs (AMD EPYC).", "starting structures, relaxed by the learned potential PET-MAD-S 1.6 (48 atoms): 31 s on 4 vCPUs (AMD EPYC).", "r²SCAN+rVV10 relaxations in our DFT code, with searches for lower electronic states, 8 runs (48 to 49 atoms): 81 to 517 s each on 16 vCPUs (AMD EPYC, AMD EPYC 9755, Intel Xeon, Intel Xeon 6975P-C, Intel Xeon Platinum 8488C).", "a search for resting places and paths, by the learned potential PET-MAD-S 1.6 (49 atoms): 604 s on 8 vCPUs (AMD EPYC).", "r²SCAN+rVV10 climbing elastic band in our DFT code, with a search for lower electronic states at its top (49 atoms): 389 s on 16 vCPUs (AMD EPYC).", "single points in our DFT code, with searches for lower electronic states, by r²SCAN+rVV10, rev-vdW-DF2, RPBE, 5 runs (1 to 49 atoms): 33 to 1,199 s each on 16 vCPUs (AMD EPYC, Intel Xeon).", "HSE06+rVV10 single point in our DFT code, started from r²SCAN+rVV10's, with searches for lower electronic states, 2 runs (49 atoms): 36 to 96 s each on one H100.", "single points in our DFT code, with searches for lower electronic states, by r²SCAN+rVV10 (48 atoms): 84 s on 16 vCPUs (AMD EPYC).", "HSE06+rVV10 single point in our DFT code, started from r²SCAN+rVV10's, with searches for lower electronic states, 2 runs (1 to 48 atoms): 10 to 27 s each on one H200.", "r²SCAN+rVV10 relaxation of the solid metal in our DFT code (1 atoms): 9 s on 8 vCPUs (AMD EPYC)."]}